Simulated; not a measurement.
{"step": "Ti(CH3)Cl3* + H* → TiCl3* + CH4*", "covered_by": "H*, 12 in the cell, or 8.8 a nm²", "face": "γ-TiAl(110)", "about": "Part of a network of reactions for the thermal atomic layer deposition of TiAl on itself. The slab was cut from the crystal at rev-vdW-DF2's lattice (a = 2.808, c = 4.064 Å), and is 8.4 Å thick, with its lowest 57% of atoms held and Al outermost. Its indices are those of the usual four-atom cell, whose a is √2 times that one. In rev-vdW-DF2 it had the lowest surface energy, by only 1 to 3%, of 8 endings of 5 low-index faces that aren't polar, each in its smallest cell, at chemical potentials midway between those of the film's equilibria with its two neighbouring solids. In rev-vdW-DF2's tests of this slab with Cl, CO and an adatom, a finer k-mesh than the energies' moved an energy of adsorption by up to 0.02 eV (1.3%), a wider cell (where the site was the same) by 0.02 eV (1.4%), and more held layers by 0.09 eV (6.0%), where the percentages are of those energies' mean size. The film is taken to be this form of the crystal, though it may grow in another, or be amorphous. The clean slab has no moment in rev-vdW-DF2, but r²SCAN+rVV10 has a magnetic state that is 5 meV an atom lower, which isn't used.", "method": "Plane-wave PAW DFT in our DFT code. rev-vdW-DF2 made the structures and vibrations, from starts that learned potentials proposed, and r²SCAN+rVV10, optB88-vdW and RPBE are single points on those structures. optB88-vdW is close kin to rev-vdW-DF2, so their agreement shows little. RPBE has no dispersion, so it binds large fragments too weakly, to the slab and to each other. A star marks what is adsorbed. Energies are electronic, with no zero-point energy unless they say so. PET-MAD ran with D3 dispersion. The slab is Al48Ti36, with its lowest 48 atoms held, in a cell of 1.37 nm² by 27.5 Å, with a dipole correction. Its k-mesh is 2×2 shifted for structures and 3×3 for energies, which are extrapolated from a Gaussian smearing of 0.2 eV. Each energy had a search for lower electronic states. rev-vdW-DF2's also tested for a magnet, and the other methods have spin only where it found one. In a bond or a structure the slab's atoms are marked (s) and the layer's (l), and z is from the slab's highest atom under the layer alone. Atoms count as bonded within 1.22 times the sum of their covalent radii plus 0.1 Å, and hollows of different stacking aren't told apart. Wavenumbers are with the slab held still, so by the reduced mass the stretch of a bond to one of its atoms is too low, by up to about half where that atom is much the lighter. The layer is held still too, so the stretch of a heavy atom's bond to one of its light atoms can be several times too low. The layer's copies are spectators, and whatever the equation names is added to them. Every structure has that same count, which stay whole on the slab but are arranged anew, and its energy is taken against the layer alone, as its own search arranged it, which needn't be the lowest way. What is added can squeeze the spectators into the rest of a small cell, which can cost more than on a wide face at this coverage. Only a metal atom that is added, bare or in a complex, may bond to spectators, and not if one of its ligands is their like. Any other bond to one counts as another species, and so as another step. Whether such a layer would form, or last at a process's temperature, isn't tested here. Each reactant and product is at its lowest found, in a cell of its own with the whole layer. But Ti(CH3)Cl3* was sought by landing the free molecule, so a lower form may lie behind a barrier. A path may pass through such a form, and the values still count from the given one.", "the_layer_alone_in_rev-vdW-DF2": {"copies_by_their_bonds": {"H to 1 Al and 2 Ti": 12}}, "search": "The learned potential PET-MAD began 18 scans and 40 guesses with the bonds half made, tried tops in 64 further arrangements of the spectators, and refined the lowest. DFT tried 3 of its lowest paths, and a lower one may exist. Moves between sites, of the spectators too, are taken to be faster than the step.", "known_errors": ["Against 15 barriers of small molecules on Ru, Rh, Ir and NiAl, derived from measurements (three are those of functionals that match molecular beams, one of them RPBE), the mean absolute error was 0.41 eV (46% of the mean size) in rev-vdW-DF2, 0.50 (55%) in r²SCAN+rVV10, 0.35 (39%) in optB88-vdW and 0.16 (18%) in RPBE. On average rev-vdW-DF2 put the 7 from the gas 0.56 eV (77%) too low, the 5 splittings on the surface 0.29 eV (31%) too low and the 3 recombinations 0.28 eV (22%) too high. In rev-vdW-DF2, 29 differences between them of over 0.2 eV (0.87 on average) were 58% off, and 86% had the right sign. So rev-vdW-DF2 missed our pass mark (0.2 eV and 25%, with differences under 50% off and 85% right in sign). RPBE met it. Trends between faces are barely tested. No measured case had a halogen, a precursor or a large ligand, or was on Mo or a silicide.", "In all 26 whole reactions that were checked against tabulated enthalpies (of metal halides, carbonyls and RuO₄), all four methods put the way from the gaseous precursor to the film too far uphill, by a mean 1.6 to 1.9 eV a molecule (47% to 57% of the mean size). Their spread doesn't show this error, and how it's shared among the steps is unknown.", "That check is of clean faces. Among spectators only two values were checked, water's binding among O on Ru and CO's barrier to burning among O on Rh (with 0.44 of a layer, against the measured 0.5), and the mean absolute error was 0.18 eV (20% of the mean size) in rev-vdW-DF2, 0.33 (37%) in r²SCAN+rVV10, 0.18 (21%) in optB88-vdW and 0.27 (30%) in RPBE. These are too few for a pass.", "A lower arrangement may exist. A fragment that is no step's reactant has seldom had such a start.", "Of 161 random states and tops on covered faces, a search twice as long from another seed found one lower by over 0.1 eV for 29 (18%), by 1.12 eV at most, and only a higher one for 25. It found one for 1 of the 2 that had none.", "In 14 random cases with no spin in the narrower cells, VASP's r²SCAN+rVV10 gave the saddles' heights over their two ends within 0.008 eV of this program's on average (1.0% of their mean size), and 0.04 eV at worst."], "outcome": "The top is a saddle that was converged on DFT's forces, with a negative curvature along its mode. DFT relaxations from its two sides gave the structures before and after it. Those could stop at 0.05 eV/Å, so either may be a shelf and no true minimum.", "top_above_the_reactants_eV": {"covered": {"rev-vdW-DF2": 0.89, "r²SCAN+rVV10": 0.89, "optB88-vdW": 0.96, "RPBE": 0.86, "range": "0.10 eV, 11% of their mean size (0.07 eV without RPBE)"}, "clean": {"rev-vdW-DF2": 1.46, "r²SCAN+rVV10": 1.55, "optB88-vdW": 1.45, "RPBE": 1.28}}, "rise_of_the_top_from_the_clean_face_eV": {"rev-vdW-DF2": -0.26, "r²SCAN+rVV10": -0.23, "optB88-vdW": -0.35, "RPBE": -0.42, "range": "0.19 eV, 60% of their mean size (0.12 eV without RPBE)", "signs": "agree"}, "rates": {"about": "By transition-state theory, at kT/h over the highest in free energy of the top and the two sides, with no tunnelling, diffusion or count of equivalent paths. Where two fragments meet, a constant is per site, and is to be multiplied by both coverages. The adsorbate's atoms vibrate harmonically on a rigid slab, with imaginary modes and those under 50 cm⁻¹ raised to that, which understates the entropy of what is loosely bound. They leave out the layer's own vibrations and the entropy of its arrangements. The products apart have no energy here, so no rise to them is counted.", "°C": [200, 300, 400], "forward": {"rev-vdW-DF2_zero_point_change_to_the_top_eV": -0.02, "rev-vdW-DF2_prefactor_over_the_top_at_300_°C_per_s": "2.7e+13", "log10_rate_constant_per_s": {"rev-vdW-DF2": [4.1, 5.8, 7.0], "r²SCAN+rVV10": [4.1, 5.8, 7.0], "optB88-vdW": [3.4, 5.2, 6.5], "RPBE": [4.5, 6.1, 7.2], "range": [1.1, 0.9, 0.7], "range_without_RPBE": [0.7, 0.6, 0.5]}}}, "in_rev-vdW-DF2": {"apart": {"Ti(CH3)Cl3*": "Ti to 4 Al and 1 Ti; C to 1 Al; Cl to 1 Al (×3)", "H*": "H to 1 Al and 2 Ti"}, "along_the_path": {"before": {"eV_against_the_top_on_the_structures_mesh": -0.34, "parting_Ti1–C2_Å": 2.12, "forming_C2–H9_Å": 2.27, "bonded": "Ti to 4 Al and 1 Ti; Cl to 1 Al (×3); H to 1 Al"}, "top": {"eV_against_the_top_on_the_structures_mesh": 0.0, "parting_Ti1–C2_Å": 2.27, "forming_C2–H9_Å": 1.48, "bonded": "Ti to 4 Al and 1 Ti; Cl to 1 Al (×3); H to 1 Al; Ti to a spectator's H"}, "after": {"eV_against_the_top_on_the_structures_mesh": -0.66, "parting_Ti1–C2_Å": 3.86, "forming_C2–H9_Å": 1.1, "bonded": "Ti to 4 Al and 1 Ti; Cl to 1 Al (×3); Ti to a spectator's H"}}, "at_the_top": {"bonds_to_the_slab_Å": {"Ti1–Al(s)": [2.7, 2.92, 3.03, 3.15], "Ti1–Ti(s)": [3.02], "Cl6–Al(s)": [2.34], "Cl7–Al(s)": [2.31], "Cl8–Al(s)": [2.29], "H9–Al(s)": [1.96]}, "own_bonds_Å": {"Ti1–C2": 2.27, "C2–H3": 1.11, "C2–H4": 1.1, "C2–H5": 1.1, "Ti1–Cl6": 2.45, "Ti1–Cl7": 2.51, "Ti1–Cl8": 2.61, "Ti1–H9": 1.79}, "bader_charge_e": -1.56, "bader_charges_e": {"Ti1": 1.4, "C2": -0.27, "H3": 0.01, "H4": 0.03, "H5": 0.03, "Cl6": -0.76, "Cl7": -0.78, "Cl8": -0.8, "H9": -0.41}, "work_function_eV": {"the_layer_alone": 3.82, "with_it": 4.42}, "wavenumbers_cm-1": "928i 58 73 78 120 140 152 159 169 190 196 218 237 242 265 297 398 539 784 946 1182 1379 1405 1631 2876 3003 3058", "to_the_nearest_spectators_Å": ["Ti1–H(l) 2.04", "Cl6–H(l) 3.02", "H9–H(l) 3.12"], "structure_Å": "Ti1 0.00 0.00 1.80; C2 -0.91 1.30 3.42; H3 -0.31 0.69 4.12; H4 -0.54 2.33 3.42; H5 -1.96 1.27 3.76; Cl6 -1.66 -1.66 2.49; Cl7 2.01 1.38 2.40; Cl8 1.65 -1.89 2.50; H9 -1.38 1.12 2.03; Ti(s) 0.27 -0.34 -1.19; Al(s) -1.58 -1.83 0.16; Al(s) 2.00 -1.88 0.23; Al(s) -1.81 1.08 0.11; Al(s) 2.30 1.07 0.14; H(l) 0.33 1.06 0.09; H(l) -3.42 -1.78 0.04; H(l) -3.80 0.95 0.06"}}, "notes_on_the_results": {"doubts": ["Ti(CH3)Cl3* has a moment, but r²SCAN+rVV10 would make the whole slab a magnet. So that method ran without spin, and its energy includes rev-vdW-DF2's change with spin, of -0.02 eV."]}, "run_times": ["a search for a fragment's layers with the learned potential PET-MAD (116 atoms): 2,488 s on 16 vCPUs (AMD EPYC).", "anneals by molecular dynamics, and relaxations with a learned potential, and not DFT (96 atoms): 141 s on one shared H100.", "relaxations with a learned potential, and not DFT (96 atoms): 1 s on one shared H100.", "rev-vdW-DF2 relaxation of a slab in our DFT code, 5 runs (96 atoms): 57 to 156 s each on 16 vCPUs (AMD EPYC, Intel Xeon).", "rev-vdW-DF2 single point on a slab in our DFT code, with a search for lower electronic states, 4 runs (96 to 105 atoms): 23 to 857 s each on 16 vCPUs (AMD EPYC, Intel Xeon).", "a search for a fragment's poses with the learned potential PET-MAD (92 atoms): 930 s on 16 vCPUs (AMD EPYC).", "a search for a step's saddles with the learned potential PET-MAD, 2 runs (93 to 105 atoms): 1,854 to 1,918 s each on 16 vCPUs (AMD EPYC).", "a search for a fragment's poses among spectators with the learned potential PET-MAD (104 atoms): 448 s on 16 vCPUs (AMD EPYC).", "rev-vdW-DF2 search for a saddle and its ends in our DFT code, with the learned potential PET-MAD choosing the steps (105 atoms): 2,328 s on 16 vCPUs (Intel Xeon).", "r²SCAN+rVV10 single point on a slab in our DFT code, with a search for lower electronic states, 2 runs (96 to 105 atoms): 229 to 301 s each on 16 vCPUs (Intel Xeon).", "optB88-vdW single point on a slab in our DFT code, with a search for lower electronic states, 2 runs (96 to 105 atoms): 59 to 80 s each on 16 vCPUs (AMD EPYC).", "RPBE single point on a slab in our DFT code, with a search for lower electronic states, 2 runs (96 to 105 atoms): 61 to 104 s each on 16 vCPUs (Intel Xeon).", "rev-vdW-DF2 force constants of an adsorbate by finite differences in our DFT code, 2 runs (105 atoms): 1,218 to 1,656 s each on 16 vCPUs (Intel Xeon)."]}